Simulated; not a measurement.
{"formula": "SrGa2O4", "space_group": "P2_1/c", "property": "the electronic and static permittivities, Born charges and optical vibrations at Γ", "method": {"name": "the dielectric response, starting from the crystal as relaxed in r²SCAN", "program": "our DFT code", "run_in": "r²SCAN", "as_run": ["Our DFT code calculated the response to a field and the vibrations at Γ by perturbation theory in r²SCAN, for the relaxed crystal."], "by_quantity": ["birefringence: r²SCAN, of the electrons alone, at long wavelengths; in size", "refractive index: r²SCAN, of the electrons alone, at long wavelengths"], "in_general": "Perturbation theory gives the electronic permittivity and, except in most magnets, the Born charges. Where it can't take the ground state's functional, another stands in. Harmonic vibrations give the ions' part. Against measurements, r²SCAN's electronic permittivity was typically 5% off (HSE06's 2%), at worst 31% high or 66% low, and the top frequency 3%. Across 120 crystals, r²SCAN's static permittivity was typically 4% off below 20, and 21% above. Our DFT code gives the electrons' response and force constants. A repeat uses VASP. Our own scripts take slopes where runs give only forces or Berry phases, impose symmetry and sum rules, find the modes, and apply Gonze and Lee's formulas."}, "notes": ["Our DFT code calculated the response to a field and the vibrations at Γ by perturbation theory in r²SCAN, for the relaxed crystal."], "values": {"electronic_permittivity": 3.17, "static_permittivity": 9.9, "refractive_index": 1.781, "birefringence": 0.039, "lowest_optical_vibration_at_Γ_in_cm⁻¹": 52, "highest_vibration_at_Γ_without_the_longitudinal_shift_in_cm⁻¹": 771, "highest_vibration_at_Γ_with_the_longitudinal_shift_in_cm⁻¹": 783}, "structure": {"cell": {"a": 8.387, "b": 8.99, "c": 10.687, "beta": 93.98}, "sites": [["Sr", "4e", 0.0041, 0.2119, 0.3692], ["Sr", "4e", 0.4639, 0.7374, 0.151], ["Ga", "4e", 0.1777, 0.0559, 0.1402], ["Ga", "4e", 0.2201, 0.5645, 0.3697], ["Ga", "4e", 0.2945, 0.1078, 0.6206], ["Ga", "4e", 0.3043, 0.5948, 0.8901], ["O", "4e", 0.0212, 0.0114, 0.8203], ["O", "4e", 0.1524, 0.2439, 0.076], ["O", "4e", 0.2173, 0.5647, 0.0419], ["O", "4e", 0.2261, 0.7495, 0.2926], ["O", "4e", 0.2594, 0.5859, 0.5395], ["O", "4e", 0.2829, 0.0792, 0.2983], ["O", "4e", 0.3516, 0.0585, 0.7859], ["O", "4e", 0.4903, 0.161, 0.5669]], "relaxed_in": "r²SCAN", "starting_structure": "a calculated one from the Materials Project"}, "notes_on_the_results": {"notes": ["Electronic permittivity ε∞, with the ions held: 3.19 along b, and from 3.10 to 3.23 in the plane of a and c, with a mean of 3.17. Well below the gap and above the vibrations, the mean gives a refractive index of 1.781, and the birefringence is 0.039.", "Born charges in e, as means over directions, with their range over an element's sites: Sr +2.48, Ga +2.66 to +2.69, O −1.98 to −1.93.", "Static permittivity, with the ions free and the cell held: 10.2 along b, and from 8.45 to 11.0 in the plane of a and c, with a mean of 9.88. Of the 6.70 that the ions add to the mean, 0.43 comes from the vibration at 163 cm⁻¹ (kinetic energy 51% Sr, 25% O and 24% Ga). The lowest vibration that adds 0.1 or more is at 67 cm⁻¹ (59% Sr, 24% O and 17% Ga), and adds 0.26. The polar vibrations' mean frequency, weighted by what each adds and taken over inverse squares, is 140 cm⁻¹. That leaves out those under 67 cm⁻¹, which together add only 0.06.", "Optical vibrations at Γ, without the longitudinal shift, run from 52 to 771 cm⁻¹, and number 165. The lowest one's kinetic energy is 42% Sr, 31% Ga and 27% O, and the highest one's 94% O. With the field that a long polar wave brings, the highest frequency in any direction is 783 cm⁻¹."]}, "run_times": {"this_calculation": ["Our DFT code, r²SCAN DFPT Γ-point phonons, permittivity and Born charges with their ground state (56 atoms, 12 k-points, 12-point k-mesh for the density and further k-points of its own for the field's response): 7.0 min on 16 vCPUs (AMD EPYC)."]}}